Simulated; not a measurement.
{"formula": "FrNb(AsO4)2", "space_group": "C2/m", "property": "refractive index and optical absorption", "method": {"name": "r²SCAN by independent particles, moved to HSE06's gap, without excitons, local fields, phonons or spin–orbit coupling", "program": "dft", "known_error": "In our tests on 54 crystals with direct gaps over 1.2 eV, it missed the refractive index measured below the gap by 3% on average, while Abbe numbers were about a quarter too high, and absorption near the edge was often only half the measured."}, "notes": ["The onsets share the error of HSE06's gap. In our tests on 35 oxides of early transition metals to which it gave over 4 eV, HSE06's gap was always wider than the measured one, mostly an edge of absorption, by 1.0 eV on average.", "Coordinates of k are in the reciprocal axes of the conventional cell.", "The remaining notes are on the crystal's structure and ground state.", "Nearly all the compounds of Fr from which the hull is built are copies of like elements' compounds, so a missing competing phase is likelier than usual.", "In a wide-gap oxide of Ti, V, Nb, Ta, Mo or W, the gap in r²SCAN is typically 0 to 15% below the measured edge of absorption, by our tests."], "caution": "Some of these results are doubtful; see the notes after them.", "structure": {"cell": {"a": 8.841, "b": 5.482, "c": 9.164, "beta": 94.56}, "sites": [["Fr", "2a", 0, 0, 0], ["Nb", "2c", 0, 0, 0.5], ["As", "4i", 0.3649, 0, 0.6886], ["O", "4i", 0.2168, 0, 0.5571], ["O", "4i", 0.3189, 0, 0.857], ["O", "8j", 0.0278, 0.2531, 0.3502]], "relaxed_in": "r²SCAN", "starting_structure": "a guess, made by putting other elements into another crystal's structure, with its cell estimated from like compounds, by learned potentials and a fit to DFT's volumes"}, "values": {"refractive_index_at_long_wavelengths": 1.77, "electronic_permittivity": 3.13, "refractive_index_at_589_nm": 1.81, "refractive_index_at_589_nm_by_polarisation": {"along b": 1.79, "at 23° from a": 1.81, "at 28° from c": 1.82}, "birefringence_at_long_wavelengths": 0.027, "birefringence_at_589_nm": 0.029, "abbe_number": 29, "onset_of_direct_absorption_at_1_per_μm_eV": 4.45, "onset_above_band_gap_eV": 0.22, "onset_of_direct_absorption_at_10_per_μm_eV": 5.01, "direct_absorption_at_589_nm_per_μm": 0, "efficiency_of_an_ideal_solar_cell_0.5_μm_thick_by_direct_absorption_percent": 0.0}, "ground_state": {"method": "r²SCAN", "program": "dft", "energy_above_hull_meV_per_atom": 0, "magnetic_order": "none"}, "notes_on_the_results": {"notes": ["Every transition is moved up by 1.11 eV, which makes the least direct gap 4.23 eV, as in HSE06. That is also its band gap.", "The transition across r²SCAN's least direct gap, at the zone-boundary point k = (1, 0, −0.5), is forbidden or nearly so: its Kane energy 2|p|²/m is under 0.01 eV. The first transition at that point whose mean Kane energy is 1 eV or more lies 1.41 eV higher.", "Some polarisation reaches 1 per μm at 4.32 eV, and at 4.80 eV all of them do, a spread of 0.48 eV. The first polarisation lies at 38° from a and the last at 43° from a, 80° apart.", "Up to 11 eV, the mean ε₂, smoothed by 0.1 eV, has peaks of 3.6 at 5.9 eV, 2.9 at 6.8 eV and 2.5 at 8.7 eV.", "Spin–orbit coupling, which is left out, narrows the least direct gap by 0.05 eV, and may move the onsets by as much."]}, "run_times": {"this_property": ["HSE06 single point with band energies (12 atoms, 30 k-points, bands at 4 k-points): 12 s on 16 vCPUs (AMD EPYC).", "r²SCAN single point with independent-particle optics, 2 runs (12 atoms, 75 k-points): 15 s (1 k-point for the optics, 27 empty bands) and 3.5 min (49 empty bands, k·p interpolation between the k-points) on 4 vCPUs (AMD EPYC).", "Together these used 18 vCPU-minutes."]}}